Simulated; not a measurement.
{"formula": "TlZnSbF6", "space_group": "P3", "property": "refractive index and optical absorption", "method": {"name": "r²SCAN by independent particles, moved to HSE06's gap, without excitons, local fields, phonons or spin–orbit coupling", "program": "dft", "known_error": "In our tests on 54 crystals with direct gaps over 1.2 eV, it missed the refractive index measured below the gap by 3% on average, while Abbe numbers were about a quarter too high, and absorption near the edge was often only half the measured."}, "notes": ["If p, d or f levels of Tl and Sb form a band edge, spin–orbit coupling mixes them, which can shrink the spread between polarisations.", "The onsets share the error of HSE06's gap. In our tests on ten halides of Tl or Pb, HSE06 without spin–orbit coupling missed the measured gap by 0.3 eV on average, either way.", "In our tests on five halides of Tl or Pb, HSE06's gap with the coupling was 0.4 to 1.0 eV narrower than the measured one.", "Coordinates of k are in the reciprocal axes of the conventional cell.", "The remaining notes are on the crystal's structure and ground state.", "Without spin–orbit coupling, the gap in r²SCAN of a halide of Tl or Pb is typically about 10% too narrow.", "With spin–orbit coupling a gap in r²SCAN is usually too narrow, so it needn't be nearer the real one than the gap without."], "caution": "Some of these results are doubtful; see the notes after them.", "structure": {"cell": {"a": 5.746, "c": 5.424}, "sites": [["Tl", "1a", 0, 0, 0], ["Zn", "1b", "1/3", "2/3", 0.4671], ["Sb", "1c", "2/3", "1/3", 0.5164], ["F", "3d", 0.065, 0.3407, 0.6408], ["F", "3d", 0.4492, 0.4198, 0.2697]], "relaxed_in": "r²SCAN", "starting_structure": "a calculated one from the Alexandria database"}, "values": {"refractive_index_at_long_wavelengths": 1.68, "electronic_permittivity": 2.81, "refractive_index_at_589_nm": 1.71, "refractive_index_at_589_nm_by_polarisation": {"across c": 1.72, "along c": 1.67}, "birefringence_at_long_wavelengths": 0.049, "birefringence_at_589_nm": 0.054, "abbe_number": 33, "onset_of_direct_absorption_at_1_per_μm_eV": 5.64, "onset_above_band_gap_eV": 0.31, "onset_of_direct_absorption_at_10_per_μm_eV": 5.79, "direct_absorption_at_589_nm_per_μm": 0, "efficiency_of_an_ideal_solar_cell_0.5_μm_thick_by_direct_absorption_percent": 0.0}, "ground_state": {"method": "r²SCAN", "program": "dft", "energy_above_hull_meV_per_atom": 81, "magnetic_order": "none"}, "notes_on_the_results": {"notes": ["Every transition is moved up by 0.93 eV, which makes the least direct gap 5.64 eV, as in HSE06. The band gap in HSE06 is 5.33 eV, and without phonons nothing is absorbed between the two.", "The transition across r²SCAN's least direct gap, at a point near k = (0.33, 0.33, 0.01), is allowed: its Kane energy 2|p|²/m is 1.59 eV, as a mean over polarisations (2.4 across c and 0.00 along c).", "Some polarisation reaches 1 per μm at 5.64 eV, and at 5.82 eV all of them do, a spread of 0.18 eV. By axis, it is first reached at 5.64 eV across c and 5.82 eV along c.", "Up to 13 eV, the mean ε₂, smoothed by 0.1 eV, has peaks of 4.2 at 6.7 eV and 3.2 at 9.2 eV.", "Spin–orbit coupling, which is left out, narrows the least direct gap by 0.16 eV, and may move the onsets by as much."]}, "run_times": {"this_property": ["HSE06 single point with band energies (9 atoms, 4×4×4 k-mesh, bands at 2 k-points): 44 s on 16 vCPUs (Intel Xeon).", "r²SCAN single point with independent-particle optics (9 atoms, 5×5×5 k-mesh, 73 bands, k·p interpolation between the k-points): 40 s on 4 vCPUs (Intel Xeon).", "r²SCAN single point with independent-particle optics (9 atoms, 5×5×5 k-mesh, 1 k-point for the optics, 20 empty bands): 30 s on 4 vCPUs (Intel Xeon).", "Together these used 16 vCPU-minutes."]}}